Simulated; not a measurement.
{"formula": "K4U3MoO12", "space_group": "I4/mmm", "property": "magnetic ordering temperature, exchange couplings and magnons", "method": {"name": "r²SCAN+U (U = 1 eV on uranium and 2.7 eV on Mo) fit to collinear orders' energies, with a classical Monte Carlo", "program": "The DFT code and UppASD 6.0.2", "known_error": "On oxides and fluorides with a U it was mostly too low, and came within a quarter of the measured ordering temperature for 7 of 9 in our first test but only 1 of 11 in a second, where it gave 0.1 to 2 times the measured one, and it was far too high for a ferromagnetic iodide."}, "notes": ["These values belong to the calculated collinear order, which may well not be the real one, and another order would have others.", "The couplings are from the energies of collinear orders, with the relaxed crystal held. 14 runs were made, in cells of up to 40 atoms. The k-meshes have 18 to 27 points.", "The Curie–Weiss temperature is much rougher than an ordering temperature, and can have the wrong sign where couplings compete.", "With a U the couplings and magnons may still be too strong. Classical spins order too low, which can hide that in the temperature.", "An element's sites are numbered as they come in the structure.", "The remaining notes are on the crystal's structure and ground state.", "The ground state's moments on uranium are the spins alone, without the orbital moments that spin–orbit coupling brings. The real moments on uranium, and their order, may be quite different, or they may vanish.", "The gap in r²SCAN+U may be too narrow, but a U on Mo or W can also open a gap in a crystal that is really a metal.", "r²SCAN+U can choose the wrong magnetic order, or give one to a crystal that really has none.", "With a U, an order of the d orbitals can distort a crystal far more than it really does."], "caution": "Some of these results are doubtful; see the notes after them.", "structure": {"cell": {"a": 8.465, "c": 8.477}, "sites": [["K", "8f", 0.25, 0.25, 0.25], ["U", "2a", 0, 0, 0], ["U", "4c", 0, 0.5, 0], ["Mo", "2b", 0, 0, 0.5], ["O", "4d", 0, 0.5, 0.25], ["O", "4e", 0, 0, 0.2445], ["O", "8i", 0.2568, 0, 0], ["O", "8j", 0.2421, 0.5, 0]], "relaxed_in": "r²SCAN+U (U = 1 eV on uranium and 2.7 eV on Mo)", "starting_structure": "a calculated one from the Alexandria database"}, "values": {"curie_temperature_K": null}, "ground_state": {"method": "r²SCAN+U", "program": "dft", "energy_above_hull_meV_per_atom": 76, "magnetic_order": "ferromagnetic", "kind_of_order_is_decided_in_this_method": false}, "notes_on_the_results": {"notes": ["Because of the f moments of U, none of the figures below is given as a value.", "They are fitted to E = −Σ J e·e over pairs of unit vectors, so a positive J favours parallel spins. There are 7 couplings, out to 8.5 Å, which take in those of longer bonds. Of the couplings, 2 are too small to tell from none, and taken as none. The fit has no separate term for one bond within that reach, at 8.48 Å, so its coupling is either missing or taken in by others. The fit misses the energies by 0.02 meV per spin, where those energies span 3.0 meV per spin. The spins are U1 1.0 and Mo 3.0 μB, by the orders' net moments. Spin–orbit coupling is left out, and the functional describes the f moments of U badly, so what follows may be far from the truth. One of the orders lies 0.29 meV per spin below the calculated order.", "The chief couplings in meV, each with the first atom's number of such neighbours: U1–Mo +0.02 (2 at 4.24 Å); Mo–Mo −0.08 (8 at 7.33 Å), +1.35 (4 at 8.46 Å); U1–U1 +0.13 (2 at 8.47 Å), +0.06 (4 at 8.47 Å).", "All of one atom's couplings add up to: U1 +0.56, Mo +4.85 meV.", "Cooled in UppASD, the model ends in another collinear order, 0.31 meV per spin below this order. That gain is 18.5% of the cooled state's energy. In that state the Mo–Mo pairs at 7.33 Å that are parallel in this order have a mean cosine of −1.00.", "In a classical Monte Carlo (UppASD) the cooled state orders at 15 K, against 23 K in mean field. That state isn't the collinear order that was calculated. The order's stiffness depends on distant couplings, which stand in for all longer ones, so the Monte Carlo's figure is rough. The Curie–Weiss temperature is +17 K for these classical spins.", "With the same couplings, quantum spins that all had one S would have mean-field and Curie–Weiss temperatures (S + 1)/S times as large as these classical ones. But the model's moments differ in size, and if the real spins do too, no such factor holds.", "The remaining notes are on the crystal's structure and ground state.", "The crystal's relaxation began in space group Im-3m with 20 atoms in the primitive cell, and didn't keep that symmetry.", "The magnetic order is undecided, since the lowest states are too close to rank with confidence."]}, "run_times": {"this_property": ["r²SCAN+U single point, 12 runs (40 atoms, spin-polarised): from 41 s (3×3×3 k-mesh) to 2.6 min (18 k-points) on 16 vCPUs (Intel Xeon), summing to 14 min.", "r²SCAN+U single point, 2 runs (20 atoms, 3×3×3 k-mesh, spin-polarised): 53 s each on 4 vCPUs (Intel Xeon).", "UppASD, classical Heisenberg Monte Carlo temperature scan with the model's ground state (2 spins and 11 couplings per cell, supercells of some thousands of spins): 45 s on 16 vCPUs (AMD EPYC).", "Together these used 4.2 vCPU-hours."]}}